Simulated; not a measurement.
{"formula": "Ga2TeSe2", "space_group": "I4_1md", "property": "point defect", "of": {"defect": "Te vacancy"}, "method": {"name": "DD-RSH-CAM supercell at one k-point, with the atoms held where r²SCAN+rVV10 left them after a search in PBEsol, and corrected for its size", "program": "VASP 6.6.1, with our DFT code for the band gap and the permittivities, and pydefect 0.10.1 for the correction", "known_error": "Seven anion vacancies' levels were 0.2 eV from measured ones on average."}, "notes": ["Charges from +2 to −2 were calculated, in a supercell of 50 atoms whose images lie 10.7 Å apart. There, at one mean-value k-point, away from Γ, VASP relaxed 14 defect structures with PBEsol, and then, with r²SCAN+rVV10, the best at each charge that the defect held. A relaxation stops, often at its first step in the second functional, once it is predicted to gain under 4 meV more in the first or 8 meV in the second, and that gain is counted. One that runs out of steps may have up to 50 meV left. The size correction (after Kumagai and Oba) uses a static permittivity of 7.8 to 9.5 by axis.", "Only the nearest neighbours are listed, so longer bonds may be left out.", "The remaining notes are on the crystal's structure and ground state.", "The gap in r²SCAN+rVV10 is typically 20 to 30% too narrow, by our tests.", "With spin–orbit coupling a gap in r²SCAN+rVV10 is usually too narrow, so it needn't be nearer the real one than the gap without."], "caution": "Some of these results are doubtful; see the notes after them.", "values": {"host_band_gap_eV": 2.95, "stable_charges": [2, 0, -1, -2], "further_charges_may_be_stable": true, "transition_levels": [{"charges": "+2/0", "above_valence_band_eV": 0.49, "below_conduction_band_eV": 2.46}, {"charges": "0/-1", "above_valence_band_eV": 1.91, "below_conduction_band_eV": 1.04}, {"charges": "-1/-2", "above_valence_band_eV": 2.11, "below_conduction_band_eV": 0.84}]}, "structure": {"cell": {"a": 7.279, "c": 10.672}, "sites": [["Ga", "8b", 0, 0.2252, 0], ["Te", "4a", 0, 0, 0.5994], ["Se", "8b", 0, 0.2497, 0.2256]], "relaxed_in": "r²SCAN+rVV10", "starting_structure": "a calculated one from the Materials Project"}, "ground_state": {"method": "r²SCAN+rVV10", "program": "our DFT code", "energy_above_hull_meV_per_atom": 0, "magnetic_order": "none"}, "notes_on_the_results": {"notes": ["VASP then ran DD-RSH-CAM on five of the defect's structures and on the perfect cell, with the atoms held. Those are the states that were stable in r²SCAN or might become so, and the hybrid hasn't tested any other charge. The valence-band top is the perfect cell's highest level, moved by r²SCAN's step from its k-point to the true top, and the gap of 3.0 eV is DD-RSH-CAM's by our DFT code. These values leave out spin–orbit coupling, which narrows the ground state's gap by 0.17 eV. DD-RSH-CAM's share of exact exchange falls from 100% at short range to 16% at long range, which is the inverse of the crystal's electronic permittivity, and is half way between at 0.4 Å.", "As the Fermi level rises through the gap, the defect's charge goes from +2 to 0, then −1, then −2. (+2/0) lies 0.49 eV above the valence-band top and 2.46 eV below the conduction-band bottom. It takes more than one electron at once (negative U), and there the charge +1 lies 0.23 eV higher. (0/−1) lies 1.91 eV above the valence-band top and 1.04 eV below the conduction-band bottom. (−1/−2) lies 2.11 eV above the valence-band top and 0.84 eV below the conduction-band bottom.", "Counting from the valence-band top, the study from r²SCAN+rVV10's energies, in HSE06's gap of 2.5 eV, has (+2/0) at 0.12 eV; (0/−1) at 1.45 eV; (−1/−2) at 1.78 eV. That puts (+2/0) 2.41 eV, (0/−1) 1.07 eV and (−1/−2) 0.74 eV below HSE06's conduction-band bottom.", "At a charge of +2, one Ga atom nearby moves 1.1 Å away from the site, and then has 3 Se at 2.31 to 2.36 Å, while one other Ga atom moves 1.1 Å away from the site. At a charge of 0, its 2 nearest Ga (at first 2.57 Å away) move about 0.4 Å inwards. At a charge of −1, with one unpaired electron and 55% of the atoms' spin on two Ga, its 2 nearest Ga (at first 2.57 Å away) move about 0.45 Å inwards. At a charge of −2, its 2 nearest Ga (at first 2.57 Å away) move about 0.55 Å inwards.", "The study in r²SCAN has these doubts, which the hybrid hasn't tested. With the Fermi level at the conduction-band bottom, Se on Te's site and a distant vacancy of Se together cost 0.6 eV less, so there this vacancy may turn into such a pair.", "The charge −1 is stable by only 0.10 eV, which is within this method's error, so it may not be stable at all."]}, "run_times": {"this_property": ["Our DFT code, r²SCAN DFPT permittivity and Born charges with their ground state (10 atoms, 75 k-points, further k-points of its own for the field's response): 41 s on 4 vCPUs (AMD EPYC 9R45).", "Our DFT code, RPA@r²SCAN dielectric matrix at one q-point with its ground state (10 atoms, 4 k-points, 1,179 empty bands, 150 eV screening cutoff): 41 s on 16 vCPUs (Intel Xeon).", "Our DFT code, DD-RSH-CAM single point (10 atoms, 75 k-points): 78 s on 16 vCPUs (AMD EPYC).", "Our DFT code, DD-RSH-CAM's screened stand-in single point with band energies (10 atoms, 75 k-points, bands at 1 k-point): 85 s on 16 vCPUs (AMD EPYC).", "Our DFT code, r²SCAN single point, 2 runs (10 atoms): 11 s (75 k-points) and 16 s (5×5×5 k-mesh) on 4 vCPUs (Intel Xeon 6975P-C).", "Our DFT code, r²SCAN single point with band energies, 3 runs (10 atoms, 75 k-points): from 13 s (bands at 4 k-points) to 23 s (bands at 43 k-points) on 4 vCPUs, summing to 56 s.", "Our DFT code, HSE06 single point with band energies (10 atoms, 75 k-points, bands at 1 k-point): 83 s on 16 vCPUs (AMD EPYC).", "Our DFT code, r²SCAN DFPT Γ-point phonons, permittivity and Born charges with their ground state (10 atoms, 75 k-points, further k-points of its own for the field's response): 49 s on 16 vCPUs (AMD EPYC).", "pydefect, finite-size charge corrections, 18 runs: 2 to 3 s each on 4 vCPUs, summing to 41 s.", "Its runs, timed or not, include those on the perfect crystal, and the semilocal search for the defect's structures."]}}